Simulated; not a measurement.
{"formula": "Zr4Mn3Ir", "space_group": "P2/m", "property": "Mössbauer parameters", "of": {"nucleus": "193Ir"}, "method": {"name": "r²SCAN", "program": "dft", "known_error": "These runs use the DFT code's usual PAW data, as the ground state did."}, "notes": ["The hyperfine field rests on the calculated magnetic order, leaves out its orbital and dipolar parts, which can be as large, and isn't given as a value. It has hardly been tested at this nucleus, and may be several times off.", "Spin–orbit coupling is left out, which can move the gradients at and beside Ir. In our tests it moved some heavy elements' by next to nothing, and Bi's in Bi₂Se₃ by over half.", "The gradients are those of the magnetic state, whose order, uneven filling of the orbitals or slight distortion can give a site a gradient or an asymmetry that the structure's symmetry forbids.", "The remaining notes are on the crystal's structure and ground state.", "r²SCAN can give a metal moments that are too large, or that the real one lacks, and can choose the wrong order.", "r²SCAN's large moments on Mn made several metals' volumes over 5% too large in our tests."], "caution": "The crystal's structure or ground state is in some doubt; see the notes after the results.", "structure": {"cell": {"a": 4.874, "b": 3.146, "c": 9.664, "beta": 96.95}, "sites": [["Zr", "1a", 0, 0, 0], ["Zr", "1c", 0, 0, 0.5], ["Zr", "2m", 0.4488, 0, 0.2572], ["Mn", "1e", 0.5, 0.5, 0], ["Mn", "2n", 0.0783, 0.5, 0.7606], ["Ir", "1h", 0.5, 0.5, 0.5]], "relaxed_in": "r²SCAN", "starting_structure": "a guess, made by putting other elements into a known structure and scaling its cell"}, "values": {"sites": {"Ir": {"isomer_shift_mm_per_s": 1.78, "quadrupole_splitting_mm_per_s": 0.56, "Vzz_1e21_V_per_m2": 3.48, "asymmetry": 0.53, "Vzz_axis": "at 35° to its shortest bond (to Zr)", "contact_hyperfine_field_T": null}}}, "ground_state": {"method": "r²SCAN", "program": "dft", "energy_above_hull_meV_per_atom": 126, "magnetic_order": "antiferromagnetic"}, "notes_on_the_results": {"notes": ["The parameters are for atoms at rest. Velocities are for the γ ray of 73 keV. The splitting has the sign of eQVzz, for the ground level's tabulated quadrupole moment Q of +751 mb (Stone, IAEA, INDC(NDS)-0833, 2021).", "At Ir the calculation gives a contact hyperfine field of size 9.8 T.", "By Löwdin's projections in the DFT code, Ir's d orbitals hold 8.00 electrons, and dxy + dx²−y² − (dxz + dyz)/2 − dz² is −0.02, with z along the axis of Vzz. These counts move charge from anions to cations, so they compare only between sites with like neighbours, and to about 0.03 electron. A positive imbalance makes Vzz more positive, but uneven p orbitals, which aren't counted, often outweigh it.", "The isomer shift is against Ir metal, from the density at the nucleus by a straight line that is fitted to the measured shifts of 7 sites. So few sites make the known error itself unsure, and five of them are complex ions, which we calculated in salts of our own choice.", "The remaining notes are on the crystal's structure and ground state.", "The crystal's relaxation began in space group Pmmm with 8 atoms in the primitive cell, and didn't keep that symmetry.", "Against the structure on which the magnetic orders were first compared, the lowest one's relaxation strains the crystal by up to 8.2% and shifts atoms by up to 0.38 Å."]}, "run_times": {"this_property": ["r²SCAN single point with electric field gradients (16 atoms, 650 k-points, spin-polarised): 2.1 min on 16 vCPUs (Intel Xeon).", "r²SCAN single point with electric field gradients on a coarser k-mesh as a check (16 atoms, 300 k-points, spin-polarised): 89 s on 16 vCPUs (Intel Xeon).", "r²SCAN single point (16 atoms, 300 k-points, spin-polarised): 61 s on 16 vCPUs (AMD EPYC).", "Together these used 74 vCPU-minutes."]}}